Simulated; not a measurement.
{"material": "rock-salt MgO with 1 Sc for Mg and 1 Li for Mg in 16 formula units, in the lowest arrangement found, stress-free", "wanted": "its permittivity, soft modes and gap, as a capacitor's dielectric", "series": ["rock-salt MgO with 1 Sc for Mg in 16 formula units, made neutral, in the lowest arrangement found, stress-free: what makes it neutral changes", "rock-salt MgO with 1 M for Mg and 1 Li for Mg in 16 formula units, in the lowest arrangement found, stress-free: M changes", "rock-salt MgO with n times 1 Sc for Mg and 1 Li for Mg, in the lowest arrangement found, stress-free: the share changes"], "method": "Plane-wave PAW DFT in VASP 6.6.1 (a patched build, r10), at 0 K and without spin, in a neutral periodic cell, Mg₁₄ScLiO₁₆. It has a cutoff of 600 eV, mostly the GW potentials, a correction for Pulay stress, and 16 k-points, moved a quarter of a step off Γ. The learned potential PET-MAD relaxed all 2 distinct arrangements of the added and missing atoms. It then searched for distortions from 35 shaken starts, and PBEsol relaxed its lowest 2 minima and went on from the lowest. Each functional relaxed the atoms and the lattice itself, and went on downhill wherever a vibration at Γ was unstable, alone or with a strain, whose stiffness was taken from the learned potential. So only distortions with this cell's period were tried. Force constants are by central differences: along all 93 directions in PBEsol, and along the soft and polar ones (6 in r²SCAN+rVV10 and 8 in the LDA) in the others, with PBEsol's between the rest. Optical permittivities and Born charges are by perturbation theory, which VASP doesn't have for meta-GGAs. So each permittivity that is labelled r²SCAN+rVV10 has that functional's structure and forces, but PBEsol's optical part and Born charges on that structure. For fields of 1 MV/cm, the atoms are relaxed at fixed strain under the field's forces on their zero-field Born charges, with the symmetry that the field leaves. Gaps are on a finer mesh through Γ. A hybrid's is for the r²SCAN+rVV10 structure, as PBEsol's gap there plus the hybrid's change from it on a coarse mesh. The dielectric-dependent hybrid is PBE0 with its share of exact exchange set to 1 over PBEsol's mean optical permittivity there.", "definitions": "Permittivities are relative and at fixed strain, for one domain with classical ions at 0 K, and have no part from moving walls, hopping defects or carriers. a, b and c are the conventional axes of the ideal rock-salt structure, as this cell deforms them. Where it shears them, values along a, b and c are along the three perpendicular directions that lie nearest to them. A mean is a third of the trace. A numerical range is for every force constant being 0.1 eV/Å² stiffer or softer, and a permittivity is given as over a value where a direction that carries a dipole is too flat to resolve. The permittivity between two fields is the change in electric displacement over the change in field, each applied to the relaxed cell. An axis's soft mode is the lowest transverse vibration that gives at least a tenth of the ions' permittivity along it, or else the one that gives most. Where several give about a tenth, a slight change in the forces can change which that is. A negative frequency is an imaginary one. A polar distortion is one that allows a polarisation which the ions on their ideal sites wouldn't, and may be only a dopant's off-centring. Shifts are from the nearest ideal sites, less the anions' mean shift. Their polarisation has no part from the electrons, and includes that of the atoms that move around a dopant or vacancy, which isn't ferroelectricity. Space groups hold within 0.012 Å, and coordinations are Hoppe's effective ones. A cell's framework is the bonds of the cations on Mg's sites, up to 1.3 times each one's mean length. The cell counts as its phase while it keeps most of the ideal framework's bonds, gains few others, and keeps roughly its shape, so it may be tilted, distorted, or rebuilt around a dopant.", "known_errors": ["Against measurements, where the first method is judged by marks that were set beforehand. In these checks alone, a cell with any polar distortion counts as having a 1/ε of 0, since none of the measured crystals is ferroelectric.", "1/ε of rock-salt oxides at room temperature, in r²SCAN+rVV10, PBEsol and the LDA: 4 values are off by a mean 20%, 32% and 29%, or with signs −18%, −32% and −27% (mark 20%). That passes.", "1/ε between undoped oxides or their axes, in r²SCAN+rVV10, PBEsol and the LDA: 20 changes are off by 23%, 24% and 26% of their mean size (mark 50%); the sign is right in 20, 20 and 20 of 20 (mark 80%). That passes. Scored again afterwards, with each polar cell's own permittivity: 20 changes are off by 24%, 26% and 26% of their mean size; the sign is right in 20, 19 and 20 of 20.", "1/ε with doping or alloying, in rutile, perovskites and MgO, where Al in rutile has only a sign, in r²SCAN+rVV10, PBEsol and the LDA: 7 changes are off by 132%, 122% and 136% of their mean size (mark 50%); the sign is right in 8, 5 and 7 of 10 (mark 80%). That misses. Scored again afterwards, with each polar cell's own permittivity: 7 changes are off by 62%, 72% and 63% of their mean size; the sign is right in 8, 6 and 7 of 10.", "The permittivity in a field has no check against measurements for such oxides.", "Undoped oxides' soft modes at room temperature, in r²SCAN+rVV10, PBEsol and the LDA: 11 values are off by a mean 17%, 27% and 15%, or with signs −14%, −27% and −9% (mark 15%). That misses.", "Undoped oxides' lattice constants at room temperature, in r²SCAN+rVV10, PBEsol and the LDA: 12 values are off by a mean 0.2%, 0.3% and 1.2%, or with signs −0.2%, −0.3% and −1.2% (mark 0.5%). That passes.", "Undoped oxides' optical permittivity, which for the first method is PBEsol's on its structure, in r²SCAN+rVV10, PBEsol and the LDA: 7 values are off by a mean 15%, 16% and 15%, or with signs 15%, 16% and 15% (mark 10%). That misses.", "Undoped oxides' gaps, mostly optical ones, in HSE06, the dielectric-dependent hybrid, r²SCAN+rVV10, PBEsol and the LDA: 18 values are off by a mean 8%, 6%, 29%, 42% and 40%, or with signs −2.6%, 3.0%, −29%, −42% and −40% (mark 10%); 11 changes are off by 38%, 20%, 38%, 48% and 43% of their mean size (mark 50%); the sign is right in 10, 11, 10, 9 and 10 of 11 (mark 80%). That passes.", "Measured films of about Mg₁₃Be₃O₁₆ have a permittivity of 18 (Lee and others), nearly twice MgO's, which this method misses: r²SCAN+rVV10 gives about 9.6, against MgO's 9.5.", "A finer k-mesh moved a soft mode's force constant by up to 0.1 eV/Å² in rutile, anatase and SrTiO₃, which is about 3% of a permittivity of 100, and 30% of one of 1,000. Equivalent axes can differ by as much. Four cases were repeated whole on finer meshes, which moved their gaps by under 1%.", "In the first 63 repeats in Quantum ESPRESSO, with other potentials, PBEsol's 1/ε differed by a median 3%. Soft crystals differed more: KTaO₃'s permittivity was about 330 here and 2,500 there, and BaO's 109 and 75.", "A doped cell is one arrangement, and not an average over them. So the arrangement, and the cell's shape, can decide the sign of a change, and of a trend with the share.", "The learned potential slightly favours polar forms. Of the first 135 cells that were searched again from another seed, two ended lower, by 1 and 4 meV per formula unit. "], "static_permittivity_along_a_b_c": {"r²SCAN+rVV10": [10.6, 10.6, 10.8], "PBEsol": [11.3, 11.3, 11.6], "LDA": [10.6, 10.6, 10.8]}, "mean_static_permittivity": {"r²SCAN+rVV10": 10.6, "PBEsol": 11.4, "LDA": 10.7}, "optical_permittivity_along_a_b_c": {"PBEsol on the r²SCAN+rVV10 structure": [3.3, 3.3, 3.3], "PBEsol": [3.31, 3.31, 3.32], "LDA": [3.25, 3.25, 3.26]}, "along c (the most polarisable axis in PBEsol)": {"static_permittivity's_numerical_range": {"r²SCAN+rVV10": [10.7, 10.8], "PBEsol": [11.4, 11.7], "LDA": [10.7, 10.9]}, "permittivity_between_fields_of_±1_MV_per_cm": {"r²SCAN+rVV10": 10.7, "PBEsol": 11.6, "LDA": 10.8}, "polarisation_gained_in_each_field_uC_per_cm2": {"r²SCAN+rVV10": [0.86, 0.86], "PBEsol": [0.93, 0.93], "LDA": [0.87, 0.87]}, "energy_stored_in_each_field_J_per_cm3": {"r²SCAN+rVV10": [0.43, 0.43], "PBEsol": [0.47, 0.47], "LDA": [0.43, 0.43]}}, "soft_mode_along_a_b_c_per_cm": {"r²SCAN+rVV10": [358, 358, 350], "PBEsol": [341, 341, 334], "LDA": [357, 357, 350]}, "its_share_of_the_ions'_permittivity": {"r²SCAN+rVV10": [0.15, 0.15, 0.29], "PBEsol": [0.14, 0.14, 0.28], "LDA": [0.13, 0.13, 0.27]}, "the_cell's_lowest_and_highest_optical_vibration_per_cm": {"PBEsol": [223, 627]}, "gap_eV": {"r²SCAN+rVV10": 5.81, "PBEsol": 4.75, "LDA": 5.13, "HSE06": 6.73, "dielectric-dependent hybrid": 8.02}, "dielectric-dependent_hybrid's_share_of_exact_exchange": 0.303, "space_group": {"r²SCAN+rVV10": "I4/mmm", "PBEsol": "I4/mmm", "LDA": "I4/mmm"}, "a_b_c_A": {"r²SCAN+rVV10": [4.2, 4.2, 4.209], "PBEsol": [4.22, 4.22, 4.23], "LDA": [4.172, 4.172, 4.18]}, "angles_deg": {"r²SCAN+rVV10": [90.0, 90.0, 90.0], "PBEsol": [90.0, 90.0, 90.0], "LDA": [90.0, 90.0, 90.0]}, "volume_per_formula_unit_A3": {"r²SCAN+rVV10": 18.56, "PBEsol": 18.83, "LDA": 18.19}, "mean_polar_shift_of_Mg_along_a_b_c_A": {"r²SCAN+rVV10": [0.0, 0.0, 0.0], "PBEsol": [0.0, 0.0, 0.0], "LDA": [0.0, 0.0, 0.0]}, "what_explains_them_in_r²SCAN+rVV10": {"by_element": {"Mg": {"mean_bond_A": 2.097, "shortest_bond_A": 2.046, "coordination": 6.0, "largest_shift_A": 0.07, "mean_PBEsol_born_charge_along_a_b_c_e": [1.98, 1.98, 1.97]}, "Li": {"mean_bond_A": 2.149, "shortest_bond_A": 2.14, "coordination": 6.0, "largest_shift_A": 0.0, "mean_PBEsol_born_charge_along_a_b_c_e": [1.08, 1.08, 1.22]}, "Sc": {"mean_bond_A": 2.087, "shortest_bond_A": 2.069, "coordination": 6.0, "largest_shift_A": 0.0, "mean_PBEsol_born_charge_along_a_b_c_e": [3.52, 3.52, 3.51]}, "O": {"largest_shift_A": 0.05, "mean_PBEsol_born_charge_along_a_b_c_e": [-2.02, -2.02, -2.02]}}, "framework's_bonds": {"ideal": 96, "lost": 0, "new": 0}, "valence_edge": {"over_the_mean_potential_at_the_oxygen_cores_eV": 121.36, "elements'_shares": {"O": 0.98}}, "conduction_edge": {"over_the_mean_potential_at_the_oxygen_cores_eV": 127.18, "elements'_shares": {"O": 0.5, "Mg": 0.47}}}, "changes": {"from": "rock-salt MgO, stress-free", "1000 over the mean static permittivity": {"r²SCAN+rVV10": -11.6, "PBEsol": -11.5, "LDA": -12.5, "methods_agree_on_the_sign": "yes"}, "the permittivity between fields of ±1 MV/cm along the most polarisable axis": {"r²SCAN+rVV10": 1.23, "PBEsol": 1.5, "LDA": 1.4, "methods_agree_on_the_sign": "yes"}, "the gap, in eV": {"r²SCAN+rVV10": 0.06, "PBEsol": 0.1, "LDA": 0.09, "HSE06": 0.07, "dielectric-dependent hybrid": -0.09, "methods_agree_on_the_sign": "no"}}, "second_code": {"method": "PBEsol in Quantum ESPRESSO 7.5, with PseudoDojo's norm-conserving potentials at 100 Ry, on VASP's PBEsol structure and k-points. It has its own optical permittivity, Born charges and forces, with the ions free only along VASP's responses to fields. A negative inverse means that this structure is unstable there.", "1000_over_each_principal_static_permittivity": {"VASP": [86.6, 88.2, 88.2], "Quantum ESPRESSO": [84.5, 86.2, 86.2]}, "mean_optical_permittivity": {"VASP": 3.31, "Quantum ESPRESSO": 3.36}, "its_pressure_less_VASP's_GPa": 0.3}, "r²SCAN+rVV10_structure": {"cell_A": [[4.2, 4.2, 4.209], [4.2, 4.2, -4.209], [-4.2, 4.2, -4.209]], "fractional_positions": {"Mg": "0.2442 0.0051 0.7507; 0.9935 0.2558 0.2493; 0.0000 0.0000 0.0000; 0.2443 0.2557 0.9886; 0.0065 0.7442 0.7507; 0.4949 0.2558 0.7507; 0.2442 0.5065 0.2493; 0.2443 0.7443 0.5000; 0.7558 0.9949 0.2493; 0.7557 0.2557 0.5000; 0.7558 0.4935 0.7507; 0.5051 0.7442 0.2493; 0.5000 0.5000 0.0000; 0.7557 0.7443 0.0114", "Li": "0.0000 0.5000 0.5000", "Sc": "0.5000 0.0000 0.5000", "O": "0.0000 0.0000 0.5000; 0.0000 0.2436 0.7564; 0.0000 0.5000 0.0000; 0.5000 0.0000 0.0000; 0.2504 0.0000 0.2504; 0.5000 0.5000 0.5000; 0.0000 0.7564 0.2436; 0.2564 0.5000 0.7564; 0.2542 0.2458 0.5000; 0.5000 0.2496 0.2504; 0.7496 0.0000 0.7496; 0.5000 0.7504 0.7496; 0.2500 0.7500 0.0000; 0.7436 0.5000 0.2436; 0.7500 0.2500 0.0000; 0.7458 0.7542 0.5000"}}, "run_times": ["a search with the learned potential PET-MAD (32 atoms): 76 s on 16 vCPUs (AMD EPYC).", "PBEsol permittivity and Born charges by perturbation theory in Quantum ESPRESSO (32 atoms): 1,052 s on 32 vCPUs (AMD EPYC).", "PBEsol forces on displaced atoms in Quantum ESPRESSO, 3 runs (32 atoms): 260 to 349 s each on 32 vCPUs (AMD EPYC)."]}